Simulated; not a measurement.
{"formula": "La2RhSn8", "space_group": "P4/mmm", "property": "optical response and colour of a metal", "method": {"name": "r²SCAN", "program": "dft", "known_error": "In our tests on 21 metals, its reflectance near 633 nm missed the measured one by 4 percentage points in the median, but by 19 to 28 in copper, TiN and AuAl₂, and in an earlier test by 38 in VN."}, "notes": ["The spectrum is that of independent particles, without local fields or spin–orbit coupling. The free electrons' damping isn't calculated, but taken as 0.1 eV. The transitions between bands are smeared by 0.1 eV, and their lifetimes, which would smooth peaks and dips, are left out.", "A reflectance is a flat surface's at normal incidence, and the colour is that of its mirror reflection in daylight. They and ε are means over polarisations. The film is free-standing and has that mean ε, and the sunlight is AM1.5G. The sphere is far smaller than the wavelength, and a value for a range is a mean over photon energy.", "r²SCAN misplaces the f levels of La, so the transitions from or to them are unreliable.", "The lowest plasmon is taken as the first energy at which ε₁ rises through zero with an ε₂ under 2, or under 5 if that zero is sharp. The strongest peak of energy loss can lie far higher. Over 8 eV ε₁ often grazes zero, so the plasmon can be many eV wide, and another zero could have counted. Its energy hasn't been tested against measurement.", "The remaining notes are on the crystal's structure and ground state.", "r²SCAN puts grey tin, the reference for Sn, about 0.1 eV per atom too far below white tin, the metal (against the real difference in Mehl et al., arXiv:2010.07168). So a metal's formation energy can be about 0.1 eV too high for each Sn atom, as our fit to measured intermetallics also finds, with a wide scatter. That changes its energy above the hull only where elemental Sn is a competing phase."], "values": {"unscreened_plasma_energy_of_free_electrons_eV": 3.67, "least_unscreened_plasma_energy_over_polarisations_eV": 2.9, "polarisation_of_plasmon_and_onset": "across c", "lowest_plasmon_eV": 13.87, "interband_onset_eV": null, "reflectance_percent": {"450 nm": 63, "550 nm": 67, "633 nm": 67, "650 nm": 67}, "permittivity_at_633_nm": {"ε1": -12, "ε2": 27}, "interband_ε2": {"0.5 eV": 105, "0.75 eV": 73, "1 eV": 80, "1.25 eV": 58, "1.5 eV": 41, "2 eV": 26, "3 eV": 15, "5 eV": 6.6}, "plasmonic_quality_−ε1/ε2_at_633_nm": 0.46, "colour_CIELAB": {"L*": 85, "a*": 0, "b*": 3, "C*": 3}, "sunlight_absorbed_by_an_opaque_piece_percent": 30, "daylight_through_a_10_nm_film_percent": 17, "width_of_hyperbolic_range_eV": 0.0, "absorption_of_a_small_sphere_in_water_um2_per_um3": {"400 to 700 nm": 12, "700 to 1350 nm": 2.8}, "mean_interband_ε2_from_800_to_2500_nm": 68}, "structure": {"cell": {"a": 4.765, "c": 12.498}, "sites": [["La", "2g", 0, 0, 0.3111], ["Rh", "1a", 0, 0, 0], ["Sn", "2e", 0, 0.5, 0.5], ["Sn", "2h", 0.5, 0.5, 0.3016], ["Sn", "4i", 0, 0.5, 0.1189]], "relaxed_in": "r²SCAN", "starting_structure": "a calculated one from the Alexandria database"}, "ground_state": {"method": "r²SCAN", "program": "dft", "energy_above_hull_meV_per_atom": 41, "magnetic_order": "none"}, "notes_on_the_results": {"notes": ["The free electrons' plasma energy is 3.67 eV (4.0 across c and 2.9 along c). The plasmon is given for light polarised across c, where the crystal conducts best. With the transitions between bands, the lowest plasmon lies at 13.87 eV, where that polarisation's ε₁ rises through zero and ε₂, with the free electrons' part, is 0.35.", "For light polarised across c, the ε₂ of the transitions between bands is already over 1 at 0.3 eV, the lowest energy that is looked at, so no onset is given. A clear window, in which it stays under 1 just above the plasmon, is looked for only where the plasmon lies under 5 eV.", "At 633 nm, depending on the polarisation, it reflects 65% across c and 73% along c, a contrast of 8 points.", "The absorption of a small sphere of it in water has no strong, clear peak between 0.5 and 5 eV, but rises to 79 μm² per μm³ by 5 eV. The sphere's plasmon needs ε₁ near −3.5 and a small ε₂.", "From 0.31 eV to 1.12 eV, ε₁ is negative for one polarisation and positive for another. But to count as hyperbolic it has to be larger in size than ε₂ in both, and no such range is 0.05 eV wide. Within that stretch it comes nearest at 0.62 eV, where ε is −33 + 94i across c and 25 + 71i along c."]}, "run_times": {"this_property": ["r²SCAN single point with independent-particle optics (11 atoms, 256 k-points, 128-point k-mesh for the optics, 185 bands, k·p interpolation between the k-points): 2.2 min on 4 vCPUs (AMD EPYC)."]}}